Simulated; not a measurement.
{"formula": "NaEuB12", "space_group": "Fm-3m", "property": "electric field gradients and quadrupole couplings", "method": {"name": "r²SCAN", "program": "dft", "known_error": "In our tests on 74 crystals, none a known magnet or with a U, 83 quadrupole couplings lay typically 10% from the measured ones, but small ones can be far off, and in four salts with nearly degenerate d orbitals Fe's Mössbauer splittings were mostly 1.6 to 3 times too large."}, "notes": ["The gradients are for atoms at rest. Vzz is the tensor's principal value of largest size. A coupling is the size of eQVzz/h, for the isotope's tabulated quadrupole moment Q (Stone, IAEA, INDC(NDS)-0833, 2021).", "Spin–orbit coupling is left out, which can move the gradients at and beside Eu. In our tests it moved some heavy elements' by next to nothing, and Bi's in Bi₂Se₃ by over half.", "We haven't compared a gradient at Eu with measurement, so the known error doesn't cover it.", "The gradients are those of the magnetic state, whose order, uneven filling of the orbitals or slight distortion can give a site a gradient or an asymmetry that the structure's symmetry forbids. Where it makes a site's atoms differ, the largest is given. An NQR line leaves out the hyperfine field of that order, which would split it.", "The remaining notes are on the crystal's structure and ground state.", "r²SCAN puts Eu's filled 4f levels too high, which narrows the gap of a compound of divalent Eu or closes it, and its volume can be 5% too small. It also binds trivalent Eu too weakly, by about 0.6 eV for each Eu atom beyond its usual error, in our test against measurement.", "r²SCAN can choose the wrong magnetic order in a metal."], "caution": "Some of these results are doubtful; see the notes after them.", "structure": {"cell": {"a": 8.293}, "sites": [["Na", "4a", 0, 0, 0], ["Eu", "4b", 0.5, 0.5, 0.5], ["B", "48g", 0.1003, 0.25, 0.25]], "relaxed_in": "r²SCAN", "starting_structure": "a calculated one, made by putting other elements into a structure from the Materials Project or the Crystallography Open Database and relaxing it with the learned potential PET-OMat"}, "values": {"sites": {"Na": {"Vzz_1e21_V_per_m2": 0.01}, "Eu": {"Vzz_1e21_V_per_m2": -0.48, "asymmetry": 0.0, "isotope": "151Eu", "quadrupole_coupling_size_MHz": 10.4, "highest_NQR_line_MHz": 3.13}, "B": {"Vzz_1e21_V_per_m2": -1.44, "asymmetry": 0.17, "Vzz_axis": "along ⟨100⟩ (towards a neighbouring B)", "isotope": "11B", "quadrupole_coupling_size_MHz": 1.42, "highest_NQR_line_MHz": 0.711}}}, "ground_state": {"method": "r²SCAN", "program": "dft", "energy_above_hull_meV_per_atom": 0, "magnetic_order": "antiferromagnetic"}, "notes_on_the_results": {"notes": ["By Löwdin's projections, B's p orbital along the axis of Vzz holds 0.94 electrons, and the two across it 0.76 each on average. These counts move charge from anions to cations, so they compare only between sites with like neighbours, and to about 0.03 electron. In our tests an imbalance of under 0.2 electron followed the gradient poorly.", "At Na and Eu, a coarser mesh of k-points may change the gradient by up to a quarter, or by 0.04 × 10²¹ V/m² where it is small.", "At Na the asymmetry comes out as 0.00, and 23Na's coupling and highest NQR line as 0.013 and 0.006 MHz. Only Vzz is given as a value, and it shows only that the gradient is near zero, since in a metal so small a one may be mostly the k-mesh's noise."]}, "run_times": {"this_property": ["r²SCAN single point with electric field gradients, 2 runs (28 atoms, spin-polarised): 32 s (196 k-points) and 36 s (392 k-points) on 16 vCPUs (Intel Xeon).", "r²SCAN single point (28 atoms, 432 k-points, spin-polarised): 50 s on 16 vCPUs (Intel Xeon).", "Together these used 31 vCPU-minutes."]}}